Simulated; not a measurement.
{"formula": "PuZrAs2", "space_group": "R-3m", "property": "Bader charges", "method": {"name": "r²SCAN, with Bader's analysis of the density", "program": "our DFT code", "known_error": "In our tests on over 100 crystals, our DFT code's and VASP's mean charges of an element differed by 0.01 e in the median, and by about 0.3 e at most, in perchlorates, where our DFT code's match a calculation with all the electrons."}, "notes": ["A Bader charge is not an oxidation state: in a salt it's usually smaller, and in an alloy it also counts how the atoms share the space.", "Our own script averages the atoms' charges, and gives any maximum of the density on a bond between two like atoms of a non-metal or metalloid to those atoms.", "Electrons between the atoms, as in an electride, count as an atom's unless the density has a maximum there.", "The values leave out spin–orbit coupling.", "The remaining notes are on the crystal's structure and ground state.", "A partly filled 5f shell has several states in r²SCAN, and a calculation can end in one that is up to 0.1 eV per atom above the lowest, with another gap and another ranking of the magnetic orders. In our tests, r²SCAN's volumes for metals with moments on plutonium ran from 6% too small to 10% too large.", "The ground state's moments on plutonium are the spins alone, without the orbital moments that spin–orbit coupling brings. The real moments on plutonium, and their order, may be quite different, and in many such metals they vanish.", "DFT can miss strong correlation in the 5f bands of plutonium, so the real states at the Fermi level may be quite different.", "r²SCAN can give a metal moments that are too large, or that the real one lacks, and can choose the wrong order."], "caution": "The crystal's structure or ground state is in some doubt; see the notes after the results.", "values": {"mean_charges_e": {"Pu": 1.39, "Zr": 1.74, "As": -1.56}, "mean_basin_volumes_Å3": {"Pu": 21.2, "Zr": 14.8, "As": 27.3}}, "structure": {"cell": {"a": 3.965, "c": 19.941}, "sites": [["Pu", "3a", 0, 0, 0], ["Zr", "3b", 0, 0, 0.5], ["As", "6c", 0, 0, 0.244]], "relaxed_in": "r²SCAN", "starting_structure": "a calculated one from the Alexandria database"}, "ground_state": {"method": "r²SCAN", "program": "our DFT code", "energy_above_hull_meV_per_atom": 0, "magnetic_order": "antiferromagnetic"}, "notes_on_the_results": {"notes": ["The remaining notes are on the crystal's structure and ground state.", "The ground state's bands, in r²SCAN, touch or overlap only slightly, and that functional can close a real gap."]}, "run_times": {"this_property": ["Our DFT code, r²SCAN single point with Bader charges (8 atoms, 675 k-points, spin-polarised): 22 s on 16 vCPUs (Intel Xeon)."]}}